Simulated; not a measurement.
{"formula": "MgPtZn2", "space_group": "Pmmn", "property": "electric field gradients and quadrupole couplings", "method": {"name": "r²SCAN", "program": "dft", "known_error": "These runs use's own PAW data, which differ from the ground state's."}, "notes": ["The gradients are for atoms at rest. Vzz is the tensor's principal value of largest size. A coupling is the size of eQVzz/h, for the isotope's tabulated quadrupole moment Q (Stone, IAEA, INDC(NDS)-0833, 2021).", "Spin–orbit coupling is left out, which can move the gradients at and beside Pt. In our tests it moved some heavy elements' by next to nothing, and Bi's in Bi₂Se₃ by over half.", "We haven't compared a gradient at Pt with measurement, so the known error doesn't cover it."], "caution": "Some of these results are doubtful; see the notes after them.", "values": {"sites": {"Mg": {"Vzz_1e21_V_per_m2": 1.2, "asymmetry": 0.12, "isotope": "25Mg", "quadrupole_coupling_size_MHz": 5.78, "highest_NQR_line_MHz": 1.73}, "Pt": {"Vzz_1e21_V_per_m2": 5.41, "asymmetry": 0.97, "Vzz_axis": "along b (towards a neighbouring Mg)"}, "Zn": {"Vzz_1e21_V_per_m2": -2.47, "asymmetry": 0.65, "isotope": "67Zn", "quadrupole_coupling_size_MHz": 7.27, "highest_NQR_line_MHz": 2.04}}}, "structure": {"origin_choice": 2, "cell": {"a": 4.474, "b": 5.53, "c": 4.805}, "sites": [["Mg", "2a", 0.25, 0.25, 0.1413], ["Pt", "2b", 0.25, 0.75, 0.1853], ["Zn", "4e", 0.25, 0.5059, 0.6648]], "relaxed_in": "r²SCAN", "starting_structure": "a calculated one from the Open Quantum Materials Database"}, "ground_state": {"method": "r²SCAN", "program": "dft", "energy_above_hull_meV_per_atom": 22, "magnetic_order": "none"}, "notes_on_the_results": {"notes": ["At Pt, a coarser mesh of k-points changes the gradient by 6%.", "By Löwdin's projections in the DFT code, Pt's d orbitals hold 9.41 electrons, and dxy + dx²−y² − (dxz + dyz)/2 − dz² is −0.02, with z along the axis of Vzz. These counts move charge from anions to cations, so they compare only between sites with like neighbours, and to about 0.03 electron. A positive imbalance makes Vzz more positive, but uneven p orbitals, which aren't counted, often outweigh it.", "The gradient at Pt is what is left of large parts that cancel.", "At Mg and Zn, a coarser mesh of k-points may change the gradient by up to a quarter, or by 0.04 × 10²¹ V/m² where it is small.", "Where the asymmetry is near 1, Vzz's sign and axis say little.", "The remaining notes are on the crystal's structure and ground state.", "Another structure of this formula, one from OQMD in space group I4/mmm, lies 18 meV per atom below the crystal."]}, "run_times": {"this_property": ["r²SCAN single point with electric field gradients (8 atoms, 3,380 k-points): 99 s on 4 vCPUs (Intel Xeon).", "r²SCAN single point with electric field gradients on a coarser k-mesh as a check (8 atoms, 1,584 k-points): 53 s on 4 vCPUs (Intel Xeon).", "r²SCAN single point (8 atoms, 756 k-points): 30 s on 4 vCPUs (AMD EPYC).", "Together these used 12 vCPU-minutes."]}}